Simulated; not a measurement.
{"formula": "YPd", "space_group": "Cmcm", "property": "core-level shift in X-ray photoemission", "of": {"line": "Y 3d", "reference": "yttrium, in space group 194"}, "method": {"name": "r²SCAN without spin–orbit coupling, with a core electron lifted to the Fermi level on one atom in a supercell of 24 atoms, and the valence electrons relaxed (ΔSCF). Our own script subtracts the reference crystal's result", "program": "VASP 6.6.1", "known_error": "In our tests on 43 lines of metals it missed the measured shifts by 0.3 eV on average, and Pd's and Pt's in intermetallics were about 0.6 too high."}, "notes": ["A positive shift is a higher binding energy than the reference's. The initial-state part is from the level's depth in the ground state, and the screening part is positive where the hole is screened less well than in the reference. Satellites, vibrations and surfaces are left out.", "The level's depth is from the crystal's own cell, and the screening part from two runs of the supercell with the same settings, with the hole and without. There the hole's atom is a species of its own, and the others may have softer PAW files.", "The reference was calculated at its measured structure."], "structure": {"cell": {"a": 3.726, "b": 10.484, "c": 4.568}, "sites": [["Y", "4c", 0, 0.1371, 0.25], ["Pd", "4c", 0, 0.4146, 0.25]], "relaxed_in": "r²SCAN", "starting_structure": "a calculated one from the Materials Project"}, "values": {"binding_energy_from_the_fermi_level_eV": 156.17, "binding_energy_shift_eV": 0.37, "initial_state_part_eV": 0.08, "screening_part_eV": 0.29, "counted_from": "the Fermi level", "reference_counted_from": "the Fermi level"}, "ground_state": {"method": "r²SCAN", "program": "our DFT code", "energy_above_hull_meV_per_atom": 0, "magnetic_order": "none"}, "run_times": {"this_property": ["VASP, r²SCAN ground state with its core levels, 2 runs: 54 s (2 atoms, 3,888 k-points) and 1.9 min (4 atoms, 2,352 k-points) on 16 vCPUs (Intel Xeon).", "VASP, r²SCAN ΔSCF core-level binding energy from a ground state and a core-hole run, 2 runs: 5.0 min (24 atoms, 45 k-points) and 9.4 min (36 atoms, 3×3×3 k-mesh) on 16 vCPUs (AMD EPYC).", "Together these used 4.6 vCPU-hours.", "Its runs, timed or not, include those on its reference."]}}